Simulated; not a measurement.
{"property": "binding energies and charge levels of a defect pair", "host": "α-Al₂O₃", "formula": "Al2O3", "space_group": "R-3c", "defect": "C on a site of Al next to Hf on a site of Al", "symbol": "C_Al–Hf_Al", "method": "The defects' values and the gaps are calculated by DFT, and not measured. The main ones are the hybrid HSE06's, with PBE0's and r²SCAN's beside them where those were obtained. The program is the DFT code, a plane-wave PAW code, at 420 eV, with one mean-value k-point in each supercell. In every functional the cell is held at r²SCAN's lattice, and the host's sites and the distances between them are r²SCAN's. At each charge r²SCAN relaxed many starts in the small cell (sites, bonds made or broken, spins and random moves), and the best of those in the main cell. HSE06 then relaxed the best few at the charges that might be stable, with further starts where a carrier might settle on one atom. PBE0, whose gap is wider, relaxed HSE06's lowest states again. Charged cells have Kumagai and Oba's correction (Phys. Rev. B 89, 195205), by our own code, with the static permittivity. Band edges are the perfect crystal's in the same functional, a hybrid's from a coarse mesh plus r²SCAN's change to a fine one, and they aren't shifted to the measured gap. As a check of the size, r²SCAN's lowest structures were relaxed again in the large cell. There is no spin–orbit coupling, dispersion term or vibrational energy. Each run's spin is collinear and fixed. Open shells with no net spin were tried only on dangling bonds in a covalent crystal, or where some moments had turned over by themselves. Holes on separate anions were mostly tried only with parallel spins, so their net spin is undecided.", "known_error": "Against 60 measured levels of pairs, most of them in Si and none a deep one in an oxide, this method's HSE06 missed by 0.09 eV on average and by at most 0.42, so close levels or spins may be in the wrong order, and 14 of the 60 came out metastable or at or beyond a band's edge. Against 18 measured binding energies HSE06 missed by 0.21 eV on average and by at most 0.74, nearly always binding too strongly. Other functionals' values weren't checked against measurements. Levels in wide-gap oxides and nitrides are probably less sure, since they move with the share of exact exchange. The large cell moved about 95% of r²SCAN's levels and bindings by 0.09 eV or less, though it tends to move a layered host's further. Searching 61 defects again, with three times the random moves, found a lower state in HSE06 for 5 of them, by 0.2 to 0.5 eV, and at 7 of 183 stable charges.", "definitions": "The two parts are nearest neighbours of their kinds of site, except where an atom has left its site and joins them, and an interstitial lies beside its partner or on an atom beside it. A binding energy is the separate parts' energy less the pair's, so it's positive where they attract. At a fixed charge the parts share it in the cheapest way that their counted states allow, which may leave a hole (h⁺) or an electron (e⁻) to the crystal. At a given Fermi level each has its own stable charge, and electrons come and go at that level. A neutral defect is the lowest of its neutral state and its charged ones with their carriers given to the crystal, at the band's edge or self-trapped. Each charge has the lowest sites, shape and spin that were found for it, so a level may join states on unlike sites. Levels are thermodynamic. Stable charges, structures and unlabelled values are HSE06's. A level at or just beyond an edge is of a localised state, and may lie inside the real gap, above all where HSE06's is too narrow. Another functional's values are for the same charges, from its own valence band, and may lie outside its own gap. They're left out where no such state was obtained in it, or its lowest isn't counted. A state isn't counted if a carrier has over 30% of its weight spread on the far half of the atoms, so shallow, hydrogen-like levels are missing, and such a donor or acceptor shows as charged across the gap. Nor is one in which the host breaks down at an extreme charge, by joining its anions with more holes than the parts bring or by further atoms leaving their sites, though most that have a milder charge's shape do count, as do most pairs with v_O at +2. Such states weren't searched in full. A state's energy is its cell's less the perfect cell's, with its electrons exchanged at the valence band's top and no reservoir for its atoms. Its nearest atoms are in Å from its middle. An atom's moment is the spin in its share of the cell, which can be a neighbour's dangling bond's. A small v is a vacancy.", "notes_with_values_in_HSE06_unless_they_name_another_method": ["Some of these results are doubtful; see the notes after them."], "band_gap_eV": {"HSE06": 8.11, "PBE0": 8.86, "r2SCAN": 7.14}, "binding_energies": {"at_fixed_charge": [{"reaction": "C_Al(+1) + Hf_Al(+1) → C_Al–Hf_Al(+2)", "binding_eV": {"HSE06": 0.72, "PBE0": 0.71, "r2SCAN": 0.71, "r2SCAN_in_the_large_cell": 0.7}}, {"reaction": "C_Al(-1) + Hf_Al(+1) → C_Al–Hf_Al(0)", "binding_eV": {"HSE06": 1.98, "PBE0": 1.98, "r2SCAN": 2.01, "r2SCAN_in_the_large_cell": 1.99}}, {"reaction": "C_Al(-3) + Hf_Al(+1) → C_Al–Hf_Al(-2)", "binding_eV": {"HSE06": 2.42, "PBE0": 2.42, "r2SCAN": 2.35, "r2SCAN_in_the_large_cell": 2.44}}, {"reaction": "C_Al(-3) + Hf_Al(0) → C_Al–Hf_Al(-3)", "binding_eV": {"HSE06": 3.01, "PBE0": 3.01, "r2SCAN": 2.94, "r2SCAN_in_the_large_cell": 3.0}}, {"reaction": "C_Al(-3) + Hf_Al(-1) → C_Al–Hf_Al(-4)", "doubt": "Undecided, since in HSE06 it would move by +1.2 eV with the rearranged states that aren't counted.", "binding_eV": {"HSE06": 4.06, "PBE0": 4.05, "r2SCAN": 4.04}}], "by_fermi_level_in_HSE06": [{"fermi_level": "the valence band's top", "reaction": "C_Al(+3) + Hf_Al(+1) + 2 e⁻ → C_Al–Hf_Al(+2)", "binding_eV": {"HSE06": -0.14}}, {"fermi_level": "mid-gap", "reaction": "C_Al(+1) + Hf_Al(+1) → C_Al–Hf_Al(+2)", "binding_eV": {"HSE06": 0.72}}, {"fermi_level": "the conduction band's bottom", "reaction": "C_Al(-3) + Hf_Al(-2) → C_Al–Hf_Al(-4) + e⁻", "doubt": "Undecided, since in HSE06 it would move by +1.2 eV with the rearranged states that aren't counted.", "binding_eV": {"HSE06": 3.93}}], "between_neutral_defects_in_HSE06": {"binding_eV": {"HSE06": 3.73}, "with_their_carriers_in_the_crystal": []}}, "stable_charges_in_HSE06": [2, 0, -2, -3, -4], "charge_transition_levels": [{"transition": "(+2/0)", "above_valence_band_eV": {"HSE06": 4.26, "PBE0": 4.65, "r2SCAN": 3.39, "r2SCAN_in_the_large_cell": 3.38}, "below_conduction_band_in_HSE06_eV": 3.85}, {"transition": "(0/-2)", "above_valence_band_eV": {"HSE06": 5.87, "PBE0": 6.25, "r2SCAN": 5.04, "r2SCAN_in_the_large_cell": 4.98}, "below_conduction_band_in_HSE06_eV": 2.24}, {"transition": "(-2/-3)", "above_valence_band_eV": {"HSE06": 6.18, "PBE0": 6.58, "r2SCAN": 5.36, "r2SCAN_in_the_large_cell": 5.38}, "below_conduction_band_in_HSE06_eV": 1.93}, {"transition": "(-3/-4)", "above_valence_band_eV": {"HSE06": 6.38, "PBE0": 6.77, "r2SCAN": 5.63}, "below_conduction_band_in_HSE06_eV": 1.72}], "levels_of_metastable_charges_between": [{"transition": "(+2/+1)", "above_valence_band_eV": {"HSE06": 4.35, "r2SCAN": 3.4}, "below_conduction_band_in_HSE06_eV": 3.75}, {"transition": "(+1/0)", "above_valence_band_eV": {"HSE06": 4.16, "r2SCAN": 3.38}, "below_conduction_band_in_HSE06_eV": 3.95}, {"transition": "(0/-1)", "above_valence_band_eV": {"HSE06": 5.9, "r2SCAN": 4.93}, "below_conduction_band_in_HSE06_eV": 2.2}, {"transition": "(-1/-2)", "above_valence_band_eV": {"HSE06": 5.83, "r2SCAN": 5.14}, "below_conduction_band_in_HSE06_eV": 2.27}], "parts_alone": {"C_Al": {"stable_charges_in_HSE06": [3, 2, 1, 0, -1, -3], "charge_transition_levels": [{"transition": "(+3/+2)", "above_valence_band_eV": {"HSE06": 0.26, "PBE0": 0.63, "r2SCAN": -0.33, "r2SCAN_in_the_large_cell": -0.34}, "below_conduction_band_in_HSE06_eV": 7.85}, {"transition": "(+2/+1)", "above_valence_band_eV": {"HSE06": 0.6, "PBE0": 0.98, "r2SCAN": 0.0, "r2SCAN_in_the_large_cell": 0.03}, "below_conduction_band_in_HSE06_eV": 7.51}, {"transition": "(+1/0)", "above_valence_band_eV": {"HSE06": 4.75, "PBE0": 5.13, "r2SCAN": 3.79, "r2SCAN_in_the_large_cell": 3.77}, "below_conduction_band_in_HSE06_eV": 3.36}, {"transition": "(0/-1)", "above_valence_band_eV": {"HSE06": 5.03, "PBE0": 5.42, "r2SCAN": 4.3, "r2SCAN_in_the_large_cell": 4.29}, "below_conduction_band_in_HSE06_eV": 3.08}, {"transition": "(-1/-3)", "above_valence_band_eV": {"HSE06": 6.09, "PBE0": 6.47, "r2SCAN": 5.21, "r2SCAN_in_the_large_cell": 5.21}, "below_conduction_band_in_HSE06_eV": 2.02}], "levels_of_metastable_charges_between": [{"transition": "(-1/-2)", "above_valence_band_eV": {"HSE06": 6.22, "PBE0": 6.6, "r2SCAN": 5.25, "r2SCAN_in_the_large_cell": 5.25}, "below_conduction_band_in_HSE06_eV": 1.89}, {"transition": "(-2/-3)", "above_valence_band_eV": {"HSE06": 5.96, "PBE0": 6.34, "r2SCAN": 5.16, "r2SCAN_in_the_large_cell": 5.16}, "below_conduction_band_in_HSE06_eV": 2.15}]}, "Hf_Al": {"stable_charges_in_HSE06": [1, 0, -1, -2], "charge_transition_levels": [{"transition": "(+1/0)", "above_valence_band_eV": {"HSE06": 6.77, "PBE0": 7.17, "r2SCAN": 5.95, "r2SCAN_in_the_large_cell": 5.94}, "below_conduction_band_in_HSE06_eV": 1.33}, {"transition": "(0/-1)", "above_valence_band_eV": {"HSE06": 7.43, "PBE0": 7.82, "r2SCAN": 6.73, "r2SCAN_in_the_large_cell": 6.71}, "below_conduction_band_in_HSE06_eV": 0.67}, {"transition": "(-1/-2)", "above_valence_band_eV": {"HSE06": 7.98, "PBE0": 8.37, "r2SCAN": 7.19, "r2SCAN_in_the_large_cell": 7.16}, "below_conduction_band_in_HSE06_eV": 0.13}]}}, "states": [{"method": "HSE06", "charge": 5, "stable_for_fermi_levels_eV": null, "net_spin_μB": 3, "structure": "One C lies 0.76 Å from a 6-fold site of Al, with 3 O at 1.29 Å. One Hf lies on a 6-fold site of Al, with 6 O at 1.98 to 2.13 Å. Those two atoms are 3.56 Å apart. Its largest moments, in μB, are 0.49 on O, 0.49 on O, 0.49 on O, 0.46 on O, 0.46 on O and 0.46 on O.", "energy_eV": {"HSE06": -14894.575}, "of_which_Kumagai_Oba_correction_eV": 4.843}, {"method": "HSE06", "charge": 4, "stable_for_fermi_levels_eV": null, "net_spin_μB": 2, "structure": "One C lies 0.81 Å from a 6-fold site of Al, with 3 O at 1.28 to 1.30 Å. One Hf lies on a 6-fold site of Al, with 6 O at 1.93 to 2.28 Å. Those two atoms are 3.08 Å apart. Its largest moments, in μB, are 0.77 on O, 0.67 on O and 0.28 on O.", "energy_eV": {"HSE06": -14895.515}, "of_which_Kumagai_Oba_correction_eV": 3.214}, {"method": "HSE06", "charge": 3, "stable_for_fermi_levels_eV": null, "net_spin_μB": 1, "structure": "One C lies 0.85 Å from a 6-fold site of Al, with 3 O at 1.29 Å. One Hf lies on a 6-fold site of Al, with 6 O at 1.99 to 2.14 Å. Those two atoms are 3.45 Å apart. Its largest moments, in μB, are 0.50 on O and 0.45 on O.", "energy_eV": {"HSE06": -14895.825}, "of_which_Kumagai_Oba_correction_eV": 1.927}, {"method": "HSE06", "charge": 2, "stable_for_fermi_levels_eV": [0.0, 4.26], "net_spin_μB": 0, "structure": "One C lies 0.89 Å from a 6-fold site of Al, with 3 O at 1.29 Å. One Hf lies on a 6-fold site of Al, with 6 O at 2.01 to 2.06 Å. Those two atoms are 3.39 Å apart.", "energy_eV": {"HSE06": -14895.893}, "of_which_Kumagai_Oba_correction_eV": 0.968, "nearest_atoms": ["C 0.00 0.00 1.69", "Hf 0.00 0.00 -1.69", "O 1.29 -0.01 1.71", "O -0.65 -1.11 1.71", "O -0.64 1.12 1.71", "O 0.86 1.43 -0.56", "O 0.81 -1.46 -0.56", "O -1.66 0.03 -0.56", "O 1.77 0.12 -2.73", "O -0.99 1.47 -2.73", "O -0.78 -1.59 -2.73"]}, {"method": "HSE06", "charge": 1, "stable_for_fermi_levels_eV": null, "net_spin_μB": 1, "structure": "One C lies 0.66 Å from a 6-fold site of Al, with 3 O at 1.39 Å. One Hf lies on a 6-fold site of Al, with 6 O at 2.00 to 2.08 Å. Those two atoms are 3.09 Å apart. Its largest moments, in μB, are 0.67 on C.", "energy_eV": {"HSE06": -14891.54}, "of_which_Kumagai_Oba_correction_eV": 0.323}, {"method": "HSE06", "charge": 0, "stable_for_fermi_levels_eV": [4.26, 5.87], "net_spin_μB": 0, "structure": "One C lies between the sites, with 3 O at 1.46 Å and 1 Hf at 2.24 Å. One Hf lies on a 6-fold site of Al, with 6 O at 2.01 to 2.17 Å and 1 C at 2.24 Å. A 6-fold site of Al is empty, 1.41 Å from the C and 3.65 Å from the Hf. Those two atoms are 2.24 Å apart.", "energy_eV": {"HSE06": -14887.382}, "of_which_Kumagai_Oba_correction_eV": 0, "nearest_atoms": ["C 0.00 0.00 0.28", "Hf 0.00 0.00 -1.96", "O 1.39 0.06 0.71", "O -0.64 -1.24 0.71", "O -0.75 1.18 0.71", "O 1.04 -1.61 -1.38", "O 0.88 1.71 -1.38", "O -1.92 -0.09 -1.38", "O 0.78 -1.33 3.14", "O 0.76 1.34 3.14", "O -1.54 -0.01 3.14", "O 1.51 -0.04 -3.52", "O -0.73 1.33 -3.52", "O -0.79 -1.29 -3.52", "Al 0.00 0.00 4.15"], "next_state_found": {"method": "HSE06", "higher_by_eV": {"HSE06": 0.37}, "net_spin_μB": 0, "structure": "One C lies 0.34 Å from a 6-fold site of Al, with 3 O at 1.50 Å and 1 Hf at 2.43 Å. One Hf lies 0.56 Å from a 6-fold site of Al, with 6 O at 1.96 to 2.23 Å and 1 C at 2.43 Å. Those two atoms are 2.43 Å apart."}}, {"method": "HSE06", "charge": -1, "stable_for_fermi_levels_eV": null, "net_spin_μB": 1, "structure": "One C lies between the sites, with 2 O at 1.43 to 1.46 Å and 1 Hf at 2.22 Å. One Hf lies on a 6-fold site of Al, with 6 O at 1.99 to 2.22 Å and 1 C at 2.22 Å. A 6-fold site of Al is empty, 1.41 Å from the C and 3.58 Å from the Hf. Those two atoms are 2.22 Å apart. Its largest moments, in μB, are 0.71 on C.", "energy_eV": {"HSE06": -14881.479}, "of_which_Kumagai_Oba_correction_eV": -0.018}, {"method": "HSE06", "charge": -2, "stable_for_fermi_levels_eV": [5.87, 6.18], "net_spin_μB": 0, "structure": "One C lies 0.85 Å from a 4-fold site of O, with 1 O at 1.28 Å, 1 Al at 1.98 Å and 1 Hf at 2.41 Å. One Hf lies 0.54 Å from a 6-fold site of Al, with 7 O at 1.90 to 2.85 Å and 1 C at 2.41 Å. A 6-fold site of Al is empty, 1.31 Å from the C and 2.26 Å from the Hf. Those two atoms are 2.41 Å apart. Of the host's other atoms, these have drawn apart: O–Al from 1.97 to 2.59 Å.", "energy_eV": {"HSE06": -14875.647}, "of_which_Kumagai_Oba_correction_eV": 0.33, "nearest_atoms": ["C 0.82 -0.61 0.23", "Hf -0.35 1.42 -0.32", "O 1.14 -0.74 1.47", "O 0.33 0.54 -1.87", "O -1.28 0.74 1.25", "Al 1.70 -2.16 -0.62", "O -1.46 -2.27 0.98", "O -1.92 -0.73 -1.35", "O 1.09 2.01 1.07", "O -2.19 2.02 -1.24", "O 0.52 3.30 -1.23", "O 0.26 -2.22 -1.59", "O -1.20 3.23 1.02", "Al 1.99 0.74 2.00", "Al -2.64 -2.06 -0.39", "O 2.87 -0.81 -1.31"], "next_state_found": {"method": "HSE06", "higher_by_eV": {"HSE06": 0.21}, "net_spin_μB": 2, "structure": "One C lies 0.79 Å from a 4-fold site of O, with 1 O at 1.30 Å, 1 Al at 1.91 Å and 1 Hf at 2.24 Å. One Hf lies 0.39 Å from a 6-fold site of Al, with 6 O at 1.93 to 2.29 Å and 1 C at 2.24 Å. A 6-fold site of Al is empty, 1.90 Å from the C and 2.43 Å from the Hf. Those two atoms are 2.24 Å apart. Of the host's other atoms, these have drawn apart: Al–O from 1.86 to 2.50 Å. Its largest moments, in μB, are 1.22 on C, 0.31 on O and 0.10 on Al."}}, {"method": "HSE06", "charge": -3, "stable_for_fermi_levels_eV": [6.18, 6.38], "net_spin_μB": 1, "structure": "One O lies between the sites, with 1 C at 1.39 Å, 1 Al at 1.73 Å and 1 Hf at 2.06 Å. One C lies 0.40 Å from a 4-fold site of O, with 1 O at 1.39 Å, 2 Al at 1.88 to 2.01 Å and 1 Hf at 2.16 Å. One Hf lies on a 6-fold site of Al, with 6 O at 1.95 to 2.28 Å and 1 C at 2.16 Å. A 6-fold site of Al is empty, 2.65 Å from the O, 3.58 Å from the C and 2.54 Å from the Hf. Its largest moments, in μB, are 0.60 on C, 0.11 on O and 0.10 on Hf.", "energy_eV": {"HSE06": -14869.466}, "of_which_Kumagai_Oba_correction_eV": 1.015, "nearest_atoms": ["O 0.98 0.04 0.13", "C 0.66 1.22 0.78", "Hf -0.83 0.63 -0.67", "Al 1.66 -0.78 1.49", "Al 1.65 2.43 -0.26", "O -0.02 -0.63 -1.92", "O -1.66 -0.33 0.82", "O -1.84 -3.36 0.65", "Al -0.87 0.86 2.04", "O -2.62 1.00 -1.62", "O 1.00 -2.22 0.72", "O -2.34 -1.82 -1.70", "O -0.06 -3.24 -1.72", "O 0.16 2.32 -1.63", "O -1.71 2.27 0.64", "O 3.33 -0.45 0.65", "O 2.37 1.04 -1.66", "O -0.14 2.40 2.84", "Al -0.82 -1.94 -2.80", "Al -3.01 -3.13 -0.71"], "next_state_found": {"method": "HSE06", "higher_by_eV": {"HSE06": 0.08}, "net_spin_μB": 1, "structure": "One O lies between the sites, with 1 C at 1.33 Å, 1 Hf at 2.03 Å, 6 O at 2.27 to 2.92 Å and 4 Al at 2.52 to 2.77 Å. One Hf lies on a 6-fold site of Al, with 6 O at 2.03 to 2.12 Å and 1 C at 2.11 Å. One C lies 0.32 Å from a 4-fold site of O, with 1 O at 1.33 Å, 2 Al at 1.92 to 2.01 Å and 1 Hf at 2.11 Å. A 6-fold site of Al is empty, 1.56 Å from the O, 3.38 Å from the Hf and 1.86 Å from the C. Its largest moments, in μB, are 0.50 on C, 0.17 on O and 0.14 on Hf."}}, {"method": "HSE06", "charge": -4, "stable_for_fermi_levels_eV": [6.38, 8.11], "net_spin_μB": 0, "structure": "One O lies between the sites, with 1 C at 1.50 Å, 2 Al at 1.92 to 2.05 Å, 1 Hf at 1.96 Å and 3 O at 2.08 to 2.43 Å. One Hf lies on a 6-fold site of Al, with 6 O at 1.96 to 2.14 Å and 1 C at 2.04 Å. One C lies 0.30 Å from a 4-fold site of O, with 1 O at 1.50 Å, 3 Al at 1.86 to 2.06 Å and 1 Hf at 2.04 Å. A 6-fold site of Al is empty, 4.54 Å from the O, 3.54 Å from the Hf and 3.21 Å from the C.", "energy_eV": {"HSE06": -14863.082}, "of_which_Kumagai_Oba_correction_eV": 1.845, "nearest_atoms": ["O 0.36 0.69 1.64", "Hf -0.44 1.26 -0.06", "C 0.48 -0.42 0.65", "Al -0.52 -1.71 1.55", "Al 1.99 -0.24 2.03", "Al 1.95 -0.21 -0.64", "O -2.26 1.09 0.82", "O -1.44 -3.02 -1.33", "O 1.44 -1.72 -1.37", "O -1.34 0.14 -1.51", "Al -0.28 1.12 3.55", "O 1.50 1.45 3.20", "O 0.44 2.96 0.77", "O 0.36 -2.87 -3.70", "O -1.13 2.69 -1.48", "O 1.11 1.22 -1.53", "O 0.38 -0.20 -3.73", "O -1.95 -1.51 -3.72", "O -1.26 -0.38 3.01", "Al -0.40 -1.52 -4.71", "Al 2.03 2.58 1.72", "O 2.74 1.12 0.80", "Al -2.61 -2.79 -2.71"], "next_state_found": {"method": "HSE06", "higher_by_eV": {"HSE06": 0.25}, "net_spin_μB": 0, "structure": "One Hf lies 0.42 Å from a 6-fold site of Al, with 6 O at 2.00 to 2.35 Å and 1 C at 2.30 Å. One C lies 0.80 Å from a 4-fold site of O, with 1 O at 1.52 Å, 3 Al at 1.89 to 2.28 Å and 1 Hf at 2.30 Å. A 6-fold site of Al is empty, 3.64 Å from the Hf and 4.84 Å from the C. Those two atoms are 2.30 Å apart. Of the host's other atoms, these have drawn apart: Al–O from 1.97 to 2.71 Å."}}, {"method": "HSE06", "charge": -5, "stable_for_fermi_levels_eV": null, "net_spin_μB": 1, "structure": "One Hf lies 0.45 Å from a 6-fold site of Al, with 6 O at 2.05 to 2.41 Å and 1 C at 2.41 Å. One C lies 0.65 Å from a 4-fold site of O, with 1 O at 1.52 Å, 4 Al at 1.89 to 2.27 Å and 1 Hf at 2.41 Å. A 6-fold site of Al is empty, 3.70 Å from the Hf and 4.96 Å from the C. Those two atoms are 2.41 Å apart. Of the host's other atoms, these have drawn apart: Al–O from 1.97 to 2.71 Å. Its largest moments, in μB, are 0.55 on Hf.", "energy_eV": {"HSE06": -14854.025}, "of_which_Kumagai_Oba_correction_eV": 3.025}], "search": {"charges_tried": [-6, -5, -4, -3, -2, -1, 0, 1, 2, 3, 4, 5, 6], "r2SCAN_relaxations_in_the_small_cell": 906, "r2SCAN_relaxations_in_the_main_cell": 88, "HSE06_relaxations": 40}, "host_crystal": {"lattice": "relaxed in r²SCAN", "primitive_cell_Å": ["-4.7587 0.0000 0.0000", "2.3794 -4.1212 0.0000", "-2.3794 1.3737 4.3315"], "atoms_Å": ["Al -4.7587 0.0000 1.9243", "Al 0.0000 -2.7474 2.4072", "Al -2.3794 -1.3737 0.2415", "Al -2.3794 -1.3737 4.0901", "O -3.3008 0.0000 3.2487", "O -1.4579 -2.7474 1.0829", "O -3.1083 -2.8586 3.2487", "O -1.6504 0.1112 1.0829", "O -0.7289 -1.2626 3.2487", "O -4.0298 -1.4849 1.0829"], "static_permittivity_in_r2SCAN_xx_yy_zz": [9.3, 9.3, 11.3], "supercells": {"small": {"atoms": 80, "nearest_image_Å": 9.5}, "main": {"atoms": 190, "nearest_image_Å": 12.7, "matrix": [[-2, -3, -1], [0, 2, -1], [3, 0, -1]], "k_point": [0.23, -0.23, -0.25]}, "large": {"atoms": 380, "nearest_image_Å": 16.1}}}, "notes_on_the_results": {"notes_with_values_in_HSE06_unless_they_name_another_method": ["C_Al–Hf_Al(0) has rearranged so that its parts' sites are 3.85 Å apart, against 2.65 Å for the nearest such sites, so its binding and levels aren't those of a plain pair on nearest sites. One on neighbouring sites was 0.37 eV higher.", "C_Al–Hf_Al(-2) has rearranged so that the C lies 0.85 Å from a site of O, so its binding and levels aren't those of a plain pair on nearest sites.", "C_Al–Hf_Al(-3) has rearranged so that the C lies 0.40 Å from a site of O, so its binding and levels aren't those of a plain pair on nearest sites.", "C_Al–Hf_Al(-3) has more of the host's atoms off their sites than at +2, so its further carriers may be held by the rearranged host as much as by the defect.", "C_Al–Hf_Al(-4) is metastable: in r²SCAN the same atoms are 0.79 eV lower as another defect, which isn't counted and wasn't itself searched. There: One O lies between the sites, with 1 C at 1.54 Å, 2 Al at 1.82 to 2.16 Å, 1 Hf at 1.97 Å and 2 O at 2.24 to 2.30 Å. One C lies on a 4-fold site of O, with 1 O at 1.54 Å, 3 Al at 1.88 to 2.01 Å and 1 Hf at 2.13 Å. One Hf lies on a 6-fold site of Al, with 6 O at 1.97 to 2.26 Å and 1 C at 2.13 Å. A 6-fold site of Al is empty, 2.50 Å from the O, 3.45 Å from the C and 2.57 Å from the Hf.", "C_Al–Hf_Al(-4) is metastable: in HSE06 the same atoms are 0.80 eV lower as another defect, which isn't counted and wasn't itself searched. There: One O lies between the sites, with 1 C at 1.51 Å, 2 Al at 1.81 to 2.20 Å, 1 Hf at 1.97 Å and 2 O at 2.24 to 2.30 Å. One C lies on a 4-fold site of O, with 1 O at 1.51 Å, 3 Al at 1.88 to 2.01 Å and 1 Hf at 2.13 Å. One Hf lies on a 6-fold site of Al, with 6 O at 1.97 to 2.25 Å and 1 C at 2.13 Å. A 6-fold site of Al is empty, 2.50 Å from the O, 3.45 Å from the C and 2.58 Å from the Hf.", "C_Al–Hf_Al(-4) has rearranged so that the C lies 0.30 Å from a site of O, so its binding and levels aren't those of a plain pair on nearest sites.", "C_Al–Hf_Al(-4) has more of the host's atoms off their sites than at +2, so its further carriers may be held by the rearranged host as much as by the defect.", "C_Al–Hf_Al(-4) fits a point charge poorly, so its correction may be off by 0.2 eV, by a rough estimate.", "C_Al–Hf_Al(-4) has a state in which atoms of the host have left their sites, which isn't counted, whether the host or a guest holds the further electrons. It would lie under the more positive charges for a Fermi level above 5.76 eV. The state that is given lies 1.24 eV above it.", "C_Al(-3) has another spin within 0.1 eV, so its spin is undecided.", "C_Al(-3) has more of the host's atoms off their sites than at +1, so its further carriers may be held by the rearranged host as much as by the defect.", "C_Al(-5) has a state in which atoms of the host have left their sites, which isn't counted, whether the host or a guest holds the further electrons. It would lie under the more positive charges for a Fermi level above 6.60 eV.", "C_Al(-4) has a state in which atoms of the host have left their sites, which isn't counted, whether the host or a guest holds the further electrons. It would lie under the more positive charges for a Fermi level above 6.11 eV.", "Hf_Al(-2) has more electrons than such parts usually hold, near the conduction band, so some may be the host's own.", "Hf_Al(-3) has a state in which atoms of the host have left their sites to take the further electrons, which isn't counted. It would lie under the more positive charges for a Fermi level above 7.97 eV."]}, "run_times": ["search of many r²SCAN relaxations, four at a time, in the small cell, 17 runs (80 atoms): 490 to 2,671 s each on 16 vCPUs (AMD EPYC, Intel Xeon).", "r²SCAN relaxation, in the main cell, 90 runs: 32 to 317 s each on 8 vCPUs (AMD EPYC).", "HSE06 band edges, in the primitive cell (10 atoms): 9 s on 32 vCPUs (AMD EPYC).", "r²SCAN band edges, in the primitive cell, 2 runs (10 atoms): 8 to 29 s each on 32 vCPUs (AMD EPYC).", "HSE06 relaxation, in the main cell, 41 runs: 5 to 19 s each on one H100.", "r²SCAN relaxation, in the large cell: 32 s on 32 vCPUs (AMD EPYC).", "r²SCAN relaxation, in the large cell, 6 runs: 6 to 11 s each on one H100.", "PBE0 relaxation, in the main cell, 7 runs: 6 to 8 s each on one H100.", "PBE0 band edges, in the primitive cell (10 atoms): 10 s on 32 vCPUs (AMD EPYC)."]}